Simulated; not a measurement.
{"what": "the Al 2p and O 1s XPS lines at a defect", "defect": "a vacancy of O", "place": "3.8 Å from the electrode's outer plane at interface 1, in the amorphous Al₂O₃", "stack": "amorphous Al₂O₃ between W(110) electrodes with 6.2 more O per nm²", "series": ["XPS lines: A vacancy of O, in a stack of amorphous Al₂O₃ between W(110) electrodes with 6.2 more O per nm², by its depth"], "model": "The clean cell has 259 atoms and an area of 114 Å², with sides of 10.4 and 11.0 Å. It repeats the electrode and the oxide with no vacuum, so it's a shorted capacitor with two interfaces, whose outer planes of metal are 19.1 Å apart. The electrode is 5 atomic planes of bcc W(110). It has r²SCAN's lattice. The oxide has 7 O atoms beyond its formula for each interface. So thin a glass lies partly in layers along the electrodes. The learned potential PET-MAD melted the oxide and cooled it over 19 ps to its bulk's density, with springs that kept the electrode whole and the layers from mixing. r²SCAN took the lowest of 3 such stacks, tried 14 local disturbances on it (none of the last round lowered it by over 0.06 eV), and relaxed its atoms and period. It is one model, and a real interface has many structures. A barrier comes from a straight line through the oxide's inner potentials, extended towards the metal, though in a glass they can bend. ", "method": "XPS binding energies by ΔSCF in VASP 6.6.1, with plane waves to 420 eV and PAW potentials, in the meta-GGA r²SCAN, the meta-GGA LAK and the GGA PBEsol, each self-consistent. A binding energy is the total energy with one core electron taken from one atom, less the ground state's, with the atoms held. The valence electrons relax about the hole. The hole is spherical and has no spin, and the other core electrons are frozen, so there are no multiplets, spin–orbit splittings, satellites or widths. The structures were relaxed beforehand in our DFT code's r²SCAN. The runs have the one k-point (¼, ¼, 0), 0.2 eV of Gaussian smearing and no spin. The electron goes to the Fermi level, so the cell stays neutral. The hole's periodic images are removed by this study's own model of a Gaussian charge between grounded plates, with the oxide's calculated optical permittivity. The metal's electrons screen the hole, partly on its own atom, whose gain is counted in the bands within about 1 eV of the Fermi level. Holes are made only in the metal and within about 5.5 Å of it, since in so small a cell a further one and its images can pull the oxide's conduction band down to the Fermi level. The defect has the lowest form that a search found near its site, from starts that were built by rule or proposed by learned potentials. It's named as it was built, and its bonds show what it became. Only a few of the added and near atoms have a hole. Most near ones were picked for a bond to an added atom or for the largest change of their potential in our DFT code, so they aren't typical. The Fermi level sets its charge. Its own images are removed by that model too, with the static permittivity and a charge that is fitted to the far atoms' levels. The PAW files are Al_GW, O and W_sv_GW. Where mixing didn't settle, a run went on by direct minimisation, and any error from FEXCP is that first try's.", "known_errors": "Against measurements, this study's HSE06 values (r²SCAN's at metals) were off on average by 0.32 eV (28.4%) in 55 shifts of atoms at interfaces or defects (with the right sign in 50 of the 51 of 0.3 eV or more), 0.33 eV (12.1%) in 16 shifts between layers (with the right sign in 16 of the 16 of 0.3 eV or more) and 0.42 eV (42% of a typical shift of 1 eV) in 38 lines counted from another element's or from a metal's Fermi level. Our marks are 25% with nine right signs in ten for each of the first two groups, and 0.5 eV for the third. By those, the first misses. Without GeO₂'s values, whose miss led us to change Ge's PAW file, the first group was 0.29 eV (26.6%) off, and the first misses. 49 more measured values have no calculated one. A measured peak's assignment to a bonding is itself often inferred, and some were measured on another shell, as Ga's and Ge's 3d. Of the shifts in the first two groups, O's 12 were 0.50 eV (32.1%) off. As a test of the frozen core, HSE06's shifts between gas molecules were set against all-electron ΔSCF in PySCF: Al 2p was, on average over 2 shifts, 0.15 eV (12%) off; O 1s was, on average over 15 shifts, 0.02 eV (1%) off. The oxide's binding energies include this model's interface dipole, and are probably too high: against 18 measurements, such stacks' barriers for electrons in our DFT code's HSE06 were 0.8 eV off on average (25%) with oxidised interfaces and 1.3 eV (42%) with stoichiometric ones, mostly too low. In r²SCAN, in two stacks on Ru, a 4 × 4 mesh of k-points lowered the metal's line by 0.12 to 0.13 eV, which can be most of a metal atom's shift, and six of the oxide's by up to 0.06 eV (6% of a shift of 1 eV). In four stacks, twice the area moved eight of the oxide's lines by −0.07 to +0.12 eV. It raised most those whose hole draws part of an electron into the oxide, as happens where the barrier is low. ", "notes": ["With the defect, 8 bonds beyond the defect's own atoms have formed or broken, so the changes include a rearrangement of the stack.", "A hole within 3.5 Å of the metal can take much of an electron from it. Its value is then that of this well-screened state, which lies up to about 1 eV under the poorly screened one, may hold only part of the line's intensity, and doesn't count in a mean line. That is so in r²SCAN, LAK and PBEsol for Al196 with the defect.", "No value is given where the hole and its periodic images pull an empty level of the oxide down to the Fermi level, and so draw electrons from the metal, which sudden photoemission need not do. That is so in PBEsol for O191 with the defect, and in LAK and PBEsol for O160 with the defect, and in r²SCAN, LAK and PBEsol for O195 with the defect."], "conventions": "A shift is positive where the binding energy is higher, and counts from a layer's mean line in the clean stack: Al 2p and O 1s from that of the amorphous Al₂O₃. A mean line is that of the layer's regular inner atoms, with their mean initial state and the mean screening of up to three of them. In the oxide they are those 3 to 5.5 Å from the metal, which screens them more than it would a thick film, and so unevenly that this zero is uncertain by a few tenths of an eV. A shift's initial-state part is that of the core's Kohn–Sham level in the ground state, and its final-state part is the rest, which comes from how the hole is screened. Each binding energy is calculated as a difference from the same line in a gas, and put on an absolute scale by the measured Al 2p at 79.33 eV in Al(C₅H₇O₂)₃ (as given in Schaaf, Lawrence Berkeley Laboratory preprint LBL-4176, 1975, on an old scale that is probably about 0.2 eV low) and O 1s at 539.9 eV in H₂O (as given in Huang, J. Chem. Theory Comput., 20, 7990, 2024). A shift uses no measured value. Bader charges are our DFT code's, in r²SCAN, without the hole. Atoms keep their numbers in the clean stack. A depth counts from the plane that divides two layers, which an interface's own atoms can lie on either side of. Added atoms follow the last. A change is an atom's binding energy with the defect, less its own in the clean stack. Places in Å count from the defect's centre, with z across the layers.", "mean_lines_of_the_clean_stack": [{"line": "Al 2p", "layer": "amorphous Al₂O₃", "inner_atoms": 24, "of_which_a_hole_counts_in_the_mean": 3, "shift_eV": "the zero", "Al 2p binding energy from the Fermi level, eV": {"r²SCAN": 75.48, "LAK": 75.54, "PBEsol": 75.42}, "standard_deviation_of_their_initial_state_shifts_in_PBEsol_eV": 0.29, "part of the line that is screening by the other layers, in the continuum model, eV": -0.61}, {"line": "O 1s", "layer": "amorphous Al₂O₃", "inner_atoms": 35, "of_which_a_hole_counts_in_the_mean": 3, "shift_eV": "the zero", "O 1s binding energy from the Fermi level, eV": {"r²SCAN": 532.08, "LAK": 532.12, "PBEsol": 532.11}, "standard_deviation_of_their_initial_state_shifts_in_PBEsol_eV": 0.33, "part of the line that is screening by the other layers, in the continuum model, eV": -0.52}], "the_same_atoms_in_the_clean_stack": [{"atom": "Al196", "place": "3.4 Å into the amorphous Al₂O₃ from the electrode's outer plane at interface 1", "bonds_angstrom": {"O157": 1.81, "O249": 1.871, "O251": 1.891, "O160": 1.915, "O99": 1.952}, "bader_charge": 2.59, "Al 2p shift, eV": {"r²SCAN": 0.08, "LAK": 0.1, "PBEsol": 0.07}, "parts_of_PBEsol's_shift_eV": {"initial_state": 0.1, "final_state": -0.03}, "Al 2p binding energy from the Fermi level, eV": {"r²SCAN": 75.56, "LAK": 75.64, "PBEsol": 75.49}, "its_gain_of_electrons_with_the_hole_in_r²SCAN": 0.04}, {"atom": "O191", "place": "4.0 Å into the amorphous Al₂O₃ from the electrode's outer plane at interface 1", "bonds_angstrom": {"Al141": 1.762, "Al127": 1.926, "Al91": 1.927}, "bond_angles_degrees": [101, 124, 128], "bader_charge": -1.72, "O 1s shift, eV": {"r²SCAN": -0.32, "LAK": -0.33, "PBEsol": -0.3}, "parts_of_PBEsol's_shift_eV": {"initial_state": -0.1, "final_state": -0.2}, "O 1s binding energy from the Fermi level, eV": {"r²SCAN": 531.75, "LAK": 531.79, "PBEsol": 531.81}, "its_gain_of_electrons_with_the_hole_in_r²SCAN": 0.0}, {"atom": "O160", "place": "5.3 Å into the amorphous Al₂O₃ from the electrode's outer plane at interface 1", "bonds_angstrom": {"Al163": 1.792, "Al127": 1.855, "Al196": 1.915}, "bond_angles_degrees": [92, 116, 150], "bader_charge": -1.71, "O 1s shift, eV": {"r²SCAN": -0.53, "LAK": -0.53, "PBEsol": -0.49}, "parts_of_PBEsol's_shift_eV": {"initial_state": -0.55, "final_state": 0.06}, "O 1s binding energy from the Fermi level, eV": {"r²SCAN": 531.55, "LAK": 531.58, "PBEsol": 531.62}, "its_gain_of_electrons_with_the_hole_in_r²SCAN": 0.0}, {"atom": "O195", "place": "5.4 Å into the amorphous Al₂O₃ from the electrode's outer plane at interface 1", "bonds_angstrom": {"Al185": 1.77, "Al96": 1.883, "Al102": 1.967, "Al163": 2.218}, "bader_charge": -1.72, "O 1s shift, eV": {"r²SCAN": -0.1, "LAK": -0.13, "PBEsol": -0.1}, "parts_of_PBEsol's_shift_eV": {"initial_state": -0.19, "final_state": 0.09}, "O 1s binding energy from the Fermi level, eV": {"r²SCAN": 531.97, "LAK": 531.99, "PBEsol": 532.01}, "its_gain_of_electrons_with_the_hole_in_r²SCAN": 0.0}], "with_the_defect": [{"place": "3.8 Å into the amorphous Al₂O₃ from the electrode's outer plane at interface 1", "new_bonds_angstrom": {"W66–O248": 2.59, "O101–Al165": 1.84, "Al126–O228": 2.11, "O191–Al196": 1.91}, "broken_bonds_angstrom": {"W77–O86": 3.35, "W78–O101": 2.93, "Al96–O195": 3.11, "Al165–O228": 2.92, "O175–Al193": 2.66}, "atoms_with_a_hole": [{"atom": "Al196", "which": "2.3 Å from the defect's centre", "place": "3.4 Å into the amorphous Al₂O₃ from the electrode's outer plane at interface 1", "bonds_angstrom": {"O251": 1.811, "O249": 1.841, "O160": 1.907, "O191": 1.908, "O99": 1.941}, "bader_charge": 2.58, "Al 2p shift, eV": {"r²SCAN": 0.54, "LAK": 0.55, "PBEsol": 0.39}, "parts_of_PBEsol's_shift_eV": {"initial_state": 0.87, "final_state": -0.48}, "Al 2p binding energy from the Fermi level, eV": {"r²SCAN": 76.02, "LAK": 76.09, "PBEsol": 75.81}, "its_gain_of_electrons_with_the_hole_in_r²SCAN": 0.16, "change_eV": {"r²SCAN": 0.46, "LAK": 0.45, "PBEsol": 0.32}, "parts_of_PBEsol's_change_eV": {"initial_state": 0.77, "final_state": -0.45}}, {"atom": "O191", "which": "4.0 Å from the defect's centre", "place": "3.8 Å into the amorphous Al₂O₃ from the electrode's outer plane at interface 1", "bonds_angstrom": {"Al141": 1.828, "Al196": 1.908, "Al91": 2.05, "Al127": 2.091}, "bader_charge": -1.73, "O 1s shift, eV": {"r²SCAN": 0.54, "LAK": 0.53}, "O 1s binding energy from the Fermi level, eV": {"r²SCAN": 532.62, "LAK": 532.65}, "its_gain_of_electrons_with_the_hole_in_r²SCAN": 0.01, "change_eV": {"r²SCAN": 0.87, "LAK": 0.86}}, {"atom": "O160", "which": "2.6 Å from the defect's centre", "place": "5.3 Å into the amorphous Al₂O₃ from the electrode's outer plane at interface 1", "bonds_angstrom": {"Al163": 1.709, "Al127": 1.843, "Al196": 1.907}, "bond_angles_degrees": [103, 119, 137], "bader_charge": -1.72, "O 1s shift, eV": {"r²SCAN": 0.52}, "O 1s binding energy from the Fermi level, eV": {"r²SCAN": 532.6}, "its_gain_of_electrons_with_the_hole_in_r²SCAN": 0.02, "change_eV": {"r²SCAN": 1.05}}, {"atom": "O195", "which": "1.5 Å from the defect's centre", "place": "5.0 Å into the amorphous Al₂O₃ from the electrode's outer plane at interface 1", "bonds_angstrom": {"Al102": 1.768, "Al163": 1.796, "Al185": 1.942}, "bond_angles_degrees": [88, 115, 156], "bader_charge": -1.73}], "near_atoms_angstrom": {"O195": [-0.6, 0.67, 1.18], "Al102": [-1.16, 1.49, -0.28], "Al163": [0.13, -0.66, 2.14], "Al196": [1.75, -1.44, -0.41], "O181": [-1.28, 1.03, -1.94], "O160": [1.46, -1.5, 1.48], "O99": [0.17, -2.56, -0.46], "O249": [2.69, 0.12, -0.17], "O251": [1.66, -1.34, -2.21], "O214": [-0.39, 3.05, -0.06], "Al153": [-1.53, -2.63, -0.83], "O103": [-2.68, -1.72, 0.22], "O247": [1.52, 1.5, -2.41], "O149": [-2.85, 1.69, 0.35], "Al185": [-0.59, 1.75, 2.79], "O159": [0.64, 0.61, 3.25], "O242": [-1.25, -1.52, 2.81], "O191": [2.6, -3.1, -0.01]}, "PBEsol's initial-state changes of the near atoms' lines, with no hole, eV": {"O195 1s": 1.0, "Al102 2p": 0.37, "Al163 2p": 0.53, "Al196 2p": 0.77, "O181 1s": 0.1, "O160 1s": 1.14, "O99 1s": 0.62, "O249 1s": 0.8, "O251 1s": -0.16, "O214 1s": 0.52, "Al153 2p": 0.35, "O103 1s": 0.44, "O247 1s": 0.21, "O149 1s": 1.12, "Al185 2p": 0.98, "O159 1s": 0.3, "O242 1s": 0.67}}], "agreement_of_the_functionals_on_the_changes": {"margin": 0.1, "all methods": {"on_each_atom's_sign": {"agree": 2, "disagree": 0}, "on_each_pair's_order": {"agree": 1, "disagree": 0}}, "LAK against r²SCAN": {"on_each_atom's_sign": {"agree": 2, "disagree": 0}, "on_each_pair's_order": {"agree": 1, "disagree": 0}, "mean_difference": -0.01, "mean_absolute_difference_as_percent_of_the_mean_size": 1.5, "mean_absolute_difference_in_changes_between_atoms_as_percent_of_their_mean_size": 0.0}}, "median minutes for one hole on 32 CPUs, with each functional starting from the last one's orbitals": {"PBEsol": 13.8, "r²SCAN": 6.4, "LAK": 8.0}, "run_times": ["single points of the ground state in VASP, in PBEsol, then r²SCAN, then LAK, 2 runs (258 to 259 atoms): 1,921 to 2,427 s each on 32 vCPUs (AMD EPYC).", "single points with a core hole in VASP, in PBEsol, then r²SCAN, then LAK, 14 runs (258 to 259 atoms): 983 to 7,899 s each on 32 vCPUs (AMD EPYC, Intel Xeon)."]}